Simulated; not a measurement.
{"subject": "Diffusion of one C adatom on monolayer 1T-HfS₂", "series": ["Adatoms on monolayer 1T-HfS₂, in which the adatom changes", "C adatoms on free-standing monolayers, in which the monolayer changes"], "substrate": "The cell has Hf₁₆S₃₂ and one adatom, in 14.53 × 14.53 Å at 60°, and is 18.4 Å high. The sheet is free-standing, with no atom held, and its unstrained r²SCAN+rVV10 lattice constant is 3.634 Å. The clean slab was relaxed in each semilocal method, also from one random shake, which found nothing lower by over 0.02 eV.", "method": {"r²SCAN+rVV10": "Plane-wave PAW in the DFT code, with a cutoff of 450 eV (the middle of a smooth one), 2 × 2 k-points centred on Γ, Gaussian smearing of 0.01 eV extrapolated to zero, and a dipole correction. Spin is collinear, with a free moment. Each site and saddle is converged to 0.03 eV/Å on DFT's own forces, and each saddle's DFT curvature along its path is negative or nearly zero, unless a doubt says otherwise. Forces had an SCF tolerance of 1e-6 eV an atom, which is looser than the default. Each energy had the default, and the program's search for lower electronic states.", "rev-vdW-DF2": "Converged in the same way at its own lattice constant (-0.1%), with a cutoff of 420 eV. r²SCAN+rVV10's points didn't give its barriers, so it had a search of its own, from those paths.", "PBEsol": "Converged in the same way at its own lattice constant (-1.0%), with a cutoff of 420 eV. r²SCAN+rVV10's points didn't give its barriers, so it had a search of its own, from those paths.", "HSE06+D3(BJ)": "Single points on r²SCAN+rVV10's structures, at 420 eV, with the search for lower electronic states. D3 has its published weights, under which its coefficients can jump along a path, so the barriers are HSE06's without it. Only each route's highest saddle was repeated.", "search": "The learned potential PET-MAD-S v1.6.0 and then PET-OMat-S v1.0.0, corrected to this case's 38 r²SCAN+rVV10 points, proposed the structures. From 8 unlike places it found 5 sites and traced 7 paths between sites. Exchange with the surface's atoms isn't covered. Every energy here is DFT's, but which sites a saddle joins, and the stability of each point in other directions, rest on that corrected potential.", "left_out": "The energies have no zero-point or thermal part, and no spin–orbit coupling. The cell is neutral, and the surface has no defects but those named."}, "known_errors": ["Against 87 measured barriers on flat faces, mostly of metals, r²SCAN+rVV10's median error is 26% (0.08 eV), more often too high than too low, which misses our mark of 20%. Between cases that share an adatom or a substrate and differ by over 0.1 eV, it has the right order in 169 of 186 pairs, with a mean error of 47% of the mean difference. The measurements have errors too, and those of different laboratories sometimes differ severalfold. Only 9 of them aren't on metals (Ge(001), Si(001), TiO2(110), graphene), and there the median error is 31% (0.09 eV), or 26% in PBEsol.", "Against 26 measured adsorption energies of metal atoms, nearly all on metals, r²SCAN+rVV10's median error is 26% (0.53 eV; always guessing the measured median gives 15%), and it binds too strongly in 21. That misses our mark of 10%.", "A harder search from other starts, begun on another potential, was made for 10 random cases of this sort. It changed 1 of 8 barriers by over 0.03 eV (+0.03 eV), and 1 more had a value in only one of the searches. Rearranged structures are only met by chance, and it met one over 0.1 eV below the usual search's lowest in none of those cases. In one its lowest site was 0.4 eV (15%) higher.", "In 5 random cases on sheets, a wider cell changed barriers by a mean of 0.01 eV (2% of their mean size) and at most 0.02 eV, and adsorption energies by a mean of 0.03 eV (1% of their mean size) and at most 0.08 eV. In 1 case the larger cell gave no barrier."], "meanings": "An adsorption energy is from the clean slab and the free atom, and is negative where the atom binds. A barrier for hopping is the highest saddle on the lowest route that was found from the adatom's lowest site to a copy of it, less that site's energy. A structure counts as rearranged, and not as a site, if an atom of the slab has left its place, or if the adatom lies over 2 Å below where it would touch the slab from above (by covalent radii).", "doubts": ["Some of these results are doubtful; see the notes after them."], "energies_eV": {"barrier for hopping, in the easiest direction": {"r²SCAN+rVV10": 1.682, "HSE06": 1.951}, "adsorption energy": {"r²SCAN+rVV10": -3.125, "rev-vdW-DF2": -3.576, "PBEsol": -4.238, "HSE06+D3(BJ)": -3.232}, "adsorption energy in the rearranged structure": {"r²SCAN+rVV10": -3.971}}, "not_found": ["rev-vdW-DF2 has no barrier for hopping in the easiest direction, as the paths that were tried lead down into a rearranged structure.", "PBEsol has no barrier for hopping in the easiest direction, as the paths that were tried lead down into a rearranged structure."], "agreement_between_methods": ["The barrier for hopping spans 0.269 eV among these 2 methods, or 15% of their mean size.", "The adsorption energy spans 1.113 eV among these 4 methods, or 31% of their mean size.", "They agree on the sign of each energy that more than one of them gives."], "routes_in_r²SCAN+rVV10": {"barrier for hopping, in the easiest direction": "Routes of this height span the whole plane. On the corrected potential one of them has 5 moves, of 1.3, 0.9, 2.0, 0.9 and 1.3 Å, and advances by (1.8, -3.1) Å."}, "sites_and_saddles_in_r²SCAN+rVV10": {"lowest site": {"place": "0.6 Å from the site above a chalcogen of the lower plane", "nearest_neighbours_A": "1 S at 1.77, 1 S at 1.79, 1 Hf at 2.14, 1 Hf at 2.19", "height_over_the_clean_slab's_outermost_atom_A": -0.18, "most_displaced_atom_of_the_slab": "S, by 0.68 Å", "adatom's_Bader_charge_e": -0.88, "adatom's_Hirshfeld_moment_muB": 0.0, "highest_filled_and_lowest_empty_level_at_the_sampled_k_points_from_the_vacuum_eV": {"r²SCAN+rVV10": [-6.03, -5.03], "HSE06+D3(BJ)": [-6.3, -4.84]}, "atoms_around_the_adatom_A": "C 0.00 0.00 0.00; S -1.69 -0.32 0.44; S 1.43 -0.95 0.52; Hf 1.20 1.42 -1.04; Hf -0.35 -1.60 -1.45; S -0.57 2.80 0.20; S -0.46 0.57 -2.84; Hf -2.23 1.61 -1.31; S -0.45 -3.70 0.08; Hf 3.19 -1.66 -1.25; S 3.10 0.47 -2.55; S 3.14 2.56 0.27; S 1.47 -2.69 -2.78"}, "saddle of the hop": {"energy_over_the_lowest_site_eV": 1.682, "place": "0.4 Å from the site above S", "nearest_neighbours_A": "1 S at 1.74", "height_over_the_clean_slab's_outermost_atom_A": 1.68, "most_displaced_atom_of_the_slab": "Hf, by 0.09 Å", "adatom's_Bader_charge_e": -0.18, "adatom's_Hirshfeld_moment_muB": 1.22, "cell's_moment_muB": 2.0, "highest_filled_and_lowest_empty_level_at_the_sampled_k_points_from_the_vacuum_eV": {"r²SCAN+rVV10": [-5.71, -5.44], "HSE06+D3(BJ)": [-5.87, -5.29]}, "adatom's_rough_share_of_the_motion_along_the_path": 0.88, "atoms_around_the_adatom_A": "C 0.00 0.00 0.00; S -0.37 -0.22 -1.68; S 1.47 2.93 -1.69; S 3.28 -0.19 -1.69; Hf -0.33 1.96 -3.17; Hf 1.53 -1.27 -3.17; S -2.13 2.94 -1.69; S 1.48 -3.32 -1.69; Hf -2.19 -1.27 -3.20"}, "other site 1": {"energy_over_the_lowest_site_eV": 0.022, "place": "0.6 Å from the site above a chalcogen of the lower plane", "nearest_neighbours_A": "2 S at 1.81, 1 Hf at 2.11, 1 Hf at 2.41, 1 Hf at 2.42", "height_over_the_clean_slab's_outermost_atom_A": -0.49, "most_displaced_atom_of_the_slab": "Hf, by 0.49 Å", "adatom's_Bader_charge_e": -0.95, "adatom's_Hirshfeld_moment_muB": 0.0, "highest_filled_and_lowest_empty_level_at_the_sampled_k_points_from_the_vacuum_eV": {"r²SCAN+rVV10": [-6.19, -5.02]}, "atoms_around_the_adatom_A": "C 0.00 0.00 0.00; S 1.61 -0.46 0.67; S -1.61 -0.46 0.67; Hf 0.00 -1.54 -1.44; Hf -1.59 1.60 -0.85; Hf 1.60 1.60 -0.85; S 0.00 0.76 -2.71; S 0.00 2.95 0.58; S 0.00 -3.49 0.25; Hf -3.65 -1.52 -1.03; Hf 3.65 -1.52 -1.03; S -1.95 -2.59 -2.57; S 1.95 -2.59 -2.57"}, "rearranged structure": {"energy_over_the_lowest_site_eV": -0.846, "place": "beneath the surface", "nearest_neighbours_A": "1 S at 1.63, 1 Hf at 2.30, 1 Hf at 2.31, 1 Hf at 2.36", "height_over_the_clean_slab's_outermost_atom_A": -0.41, "most_displaced_atom_of_the_slab": "S, by 1.20 Å, with its neighbours 1 C at 1.63, 1 Hf at 2.80 Å", "adatom's_Bader_charge_e": -1.35, "adatom's_Hirshfeld_moment_muB": 0.47, "cell's_moment_muB": 2.0, "highest_filled_and_lowest_empty_level_at_the_sampled_k_points_from_the_vacuum_eV": {"r²SCAN+rVV10": [-6.22, -5.61]}, "atoms_around_the_adatom_A": "C 0.00 0.00 0.00; S 0.00 0.68 1.48; Hf -1.78 -0.89 -1.15; Hf 1.79 -0.89 -1.15; Hf 0.00 2.20 -0.87; S 0.00 -1.97 -2.59; S -1.78 1.26 -2.47; S 1.78 1.26 -2.47; S -1.79 -2.96 0.34; S 1.80 -2.96 0.34; S -3.58 0.13 0.36; S 3.59 0.13 0.36; S -1.87 3.32 0.44; S 1.87 3.32 0.44; Hf 0.00 -4.05 -1.09"}}, "in_the_other_searches": {"rev-vdW-DF2": {"lowest site": {"place": "0.6 Å from the site above a chalcogen of the lower plane", "nearest_neighbours_A": "1 S at 1.77, 1 S at 1.80, 1 Hf at 2.14, 1 Hf at 2.21", "size_of_the_adatom's_moment_muB": 0.0}}, "PBEsol": {"lowest site": {"place": "0.6 Å from the site above a chalcogen of the lower plane", "nearest_neighbours_A": "1 S at 1.76, 1 S at 1.78, 1 Hf at 2.14, 1 Hf at 2.21", "size_of_the_adatom's_moment_muB": 0.0}}}, "clean_surface": {"band_edges_on_a_Γ_centred_3x3_mesh_from_the_vacuum_eV": {"r²SCAN+rVV10": [-6.71, -5.08], "HSE06+D3(BJ)": [-7.02, -4.89]}, "the_same_at_the_k_points_of_the_adatom's_runs,_which_can_miss_the_edges": {"r²SCAN+rVV10": [-6.71, -5.08], "HSE06+D3(BJ)": [-7.02, -4.89]}}, "free_atom": {"moment_muB": {"r²SCAN+rVV10": 2.0, "rev-vdW-DF2": 2.0, "PBEsol": 2.0, "HSE06+D3(BJ)": 2.0}}, "notes_on_the_results": {"doubts": ["The search met a structure in which the atom has gone beneath the surface, or displaced or reacted with its atoms, and which is 0.85 eV lower in r²SCAN+rVV10, 0.63 eV lower in rev-vdW-DF2 and 0.40 eV lower in PBEsol. So any barriers are those of a metastable adatom, and the barrier to that structure, which wasn't calculated, may be lower.", "In r²SCAN+rVV10 a path between sites that is lower than the hop leads down into a rearranged structure, on the corrected potential. It wasn't counted as a hop, so the atom may well sink or react before it hops, and no rates are given.", "In r²SCAN+rVV10 and HSE06+D3(BJ) the spin differs between a site and its saddle. The barrier assumes that it changes freely, and a crossing of the two states elsewhere on the path could lie higher."]}, "run_times": ["r²SCAN+rVV10 scan of a sheet's lattice constant in the DFT code (3 atoms): 15 s on 8 vCPUs (AMD EPYC).", "r²SCAN+rVV10 relaxation of a clean slab (48 atoms): 100 s on 16 vCPUs (AMD EPYC).", "search for sites and paths on the learned potential PET-MAD-S v1.6.0 (49 atoms): 410 s on 8 vCPUs (AMD EPYC).", "r²SCAN+rVV10 single points that steer the search in the DFT code, 7 runs (49 atoms): 142 to 1,033 s each on 16 vCPUs (AMD EPYC, Intel Xeon).", "search for sites and paths on the learned potential PET-OMat-S v1.0.0, corrected to the DFT points so far, 13 runs (49 atoms): 171 to 621 s each on 8 vCPUs (AMD EPYC, Intel Xeon).", "r²SCAN+rVV10 points that settle a minimum, and its search for lower states, in the DFT code, 5 runs (49 atoms): 237 to 1,559 s each on 16 vCPUs (AMD EPYC, Intel Xeon).", "r²SCAN+rVV10 points that settle a saddle, and its search for lower states, in the DFT code (49 atoms): 768 s on 16 vCPUs (Intel Xeon).", "r²SCAN+rVV10 single point of a clean slab, with the search for lower states, in the DFT code (48 atoms): 96 s on 16 vCPUs (AMD EPYC).", "r²SCAN+rVV10 states of a free atom in the DFT code (1 atoms): 32 s on 8 vCPUs (AMD EPYC).", "r²SCAN+rVV10 single point of a clean slab, for its band edges, in the DFT code (48 atoms): 9 s on one H200.", "r²SCAN+rVV10 single points for the adatom's vibrations in the DFT code, 2 runs (49 atoms): 159 to 307 s each on 16 vCPUs (Intel Xeon 6975P-C).", "rev-vdW-DF2 scan of a sheet's lattice constant in the DFT code (3 atoms): 22 s on 8 vCPUs (AMD EPYC).", "rev-vdW-DF2 relaxation of a clean slab, 2 runs (48 atoms): 21 to 74 s each on 16 vCPUs (AMD EPYC).", "rev-vdW-DF2 single point of a clean slab, with the search for lower states, in the DFT code (48 atoms): 48 s on 16 vCPUs (AMD EPYC).", "rev-vdW-DF2 states of a free atom in the DFT code (1 atoms): 68 s on 8 vCPUs (AMD EPYC).", "rev-vdW-DF2 points that settle a saddle, and its search for lower states, in the DFT code (49 atoms): 330 s on 16 vCPUs (AMD EPYC).", "rev-vdW-DF2 points that settle a minimum, and its search for lower states, in the DFT code, 4 runs (49 atoms): 407 to 699 s each on 16 vCPUs (AMD EPYC, Intel Xeon).", "rev-vdW-DF2 single points that steer the search in the DFT code (49 atoms): 106 s on 16 vCPUs (Intel Xeon 6975P-C).", "PBEsol scan of a sheet's lattice constant in the DFT code (3 atoms): 12 s on 8 vCPUs (AMD EPYC).", "PBEsol relaxation of a clean slab, 2 runs (48 atoms): 11 to 49 s each on 16 vCPUs (AMD EPYC).", "PBEsol single point of a clean slab, with the search for lower states, in the DFT code (48 atoms): 43 s on 16 vCPUs (AMD EPYC).", "PBEsol states of a free atom in the DFT code (1 atoms): 39 s on 8 vCPUs (AMD EPYC).", "PBEsol points that settle a saddle, and its search for lower states, in the DFT code (49 atoms): 77 s on 16 vCPUs (AMD EPYC).", "PBEsol points that settle a minimum, and its search for lower states, in the DFT code, 4 runs (49 atoms): 177 to 958 s each on 16 vCPUs (AMD EPYC, Intel Xeon).", "PBEsol single points that steer the search in the DFT code (49 atoms): 71 s on 16 vCPUs (Intel Xeon 6975P-C).", "HSE06+D3(BJ) single point of a clean slab, with the search for lower states, in the DFT code (48 atoms): 32 s on one H200.", "HSE06+D3(BJ) states of a free atom in the DFT code (1 atoms): 35 s on 8 vCPUs (AMD EPYC 9755).", "HSE06+D3(BJ) single point of a clean slab, for its band edges, in the DFT code (48 atoms): 13 s on one H200.", "HSE06+D3(BJ) single points, with the search for lower states, in the DFT code (49 atoms): 61 s on one H100."]}